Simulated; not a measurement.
{"formula": "AgPd2S3", "space_group": "P-3m1", "property": "phonon spectrum", "method": {"name": "harmonic phonons by finite displacements in r²SCAN", "program": "The DFT code for the forces and phonopy 4.13 for the interpolation, with our own scripts for the force constants and sums", "known_error": "In our tests of r²SCAN on insulators without moments, the highest optical frequency at Γ, without any longitudinal shift, was typically 1.3% from the measured one (91 crystals) and the entropy at 298 K 1.2% (62), with nine in ten within about 6 and 4%, but one soft polar mode was 30% too low."}, "notes": ["The force constants are from frozen waves at 4 distinct wavevectors, on a superlattice that is at least 10 Å across. The softest waves were calculated again with more k-points.", "The sums over the modes are given whether or not the crystal survives to each temperature, and leave out anharmonicity and thermal expansion.", "An instability between the calculated wavevectors could be missed, as could a weak one to a uniform strain.", "The Debye temperature is that of a Debye spectrum with the same mean frequency, and can lie far from the usual one, which rests on the sound waves.", "The dispersion's lines are in the reciprocal axes of the conventional cell, and run from Γ up to the wave that doubles the primitive cell. A point with * is interpolated, which is least sure for the lowest branches, and can make a real mode imaginary. Without the LO–TO splitting, its longitudinal modes may be too low at ζ = 0, and any interpolated point is less sure.", "The remaining notes are on the crystal's structure and ground state.", "r²SCAN puts Cu's and Ag's filled d levels too high, so such a compound's gap is typically 0.6 to 1.1 eV too narrow, and can close."], "caution": "Some of these results are doubtful; see the notes after them.", "structure": {"cell": {"a": 7.032, "c": 5.161}, "sites": [["Ag", "2d", "1/3", "2/3", 0.3837], ["Pd", "1a", 0, 0, 0], ["Pd", "3e", 0.5, 0, 0], ["S", "6i", 0.173, 0.827, 0.7654]], "relaxed_in": "r²SCAN", "starting_structure": "a calculated one from the Alexandria database"}, "values": {"has_imaginary_modes": false, "highest_frequency_cm-1": 340, "optical_frequencies_at_gamma_cm-1": [63, 63, 71, 71, 104, 110, 119, 119, 130, 135, 135, 140, 175, 198, 198, 218, 218, 256, 256, 264, 264, 276, 296, 299, 310, 320, 320, 323, 325, 325, 332, 332, 339], "frequencies_at_zone_boundary_cm-1": {"A": [28, 28, 55, 55, 67, 67, 81, 86, 107, 109, 109, 122, 141, 143, 143, 180, 198, 198, 218, 218, 259, 259, 262, 262, 284, 285, 299, 308, 319, 319, 322, 322, 323, 332, 340, 340], "M": [43, 48, 58, 58, 65, 72, 75, 80, 97, 109, 110, 114, 126, 140, 147, 161, 167, 180, 236, 238, 248, 268, 282, 283, 286, 296, 297, 310, 311, 316, 319, 325, 328, 331, 332, 335], "L": [50, 51, 57, 67, 68, 69, 75, 86, 94, 95, 104, 120, 122, 142, 149, 160, 168, 177, 237, 241, 245, 266, 277, 281, 283, 295, 298, 309, 318, 320, 322, 323, 325, 331, 333, 333]}, "dispersion_cm-1": {"(ζ, 0, 0)": {"ζ = 0": [0, 0, 0, 63, 63, 71, 71, 104, 110, 119, 119, 130, 135, 135, 140, 175, 198, 198, 218, 218, 256, 256, 264, 264, 276, 296, 299, 310, 320, 320, 323, 325, 325, 333, 333, 339], "ζ = 1/4*": [17, 29, 49, 63, 70, 71, 73, 98, 103, 103, 118, 121, 130, 137, 143, 168, 184, 189, 226, 227, 253, 266, 272, 272, 285, 288, 297, 314, 318, 319, 322, 323, 328, 330, 331, 337], "ζ = 1/2": [43, 48, 58, 58, 65, 72, 75, 80, 97, 109, 110, 114, 126, 140, 147, 161, 167, 180, 236, 238, 248, 268, 282, 283, 286, 296, 297, 310, 311, 316, 319, 325, 328, 331, 332, 335]}, "(ζ, ζ, 0)": {"ζ = 0": [0, 0, 0, 63, 63, 71, 71, 104, 110, 119, 119, 130, 135, 135, 140, 175, 198, 198, 218, 218, 256, 256, 264, 264, 276, 296, 299, 310, 320, 320, 323, 325, 325, 333, 333, 339], "ζ = 1/3*": [22, 52, 55, 55, 72, 76, 76, 96, 96, 99, 111, 111, 128, 137, 151, 151, 171, 171, 238, 242, 242, 282, 282, 286, 287, 294, 294, 312, 312, 316, 317, 317, 331, 331, 331, 335], "ζ = 1/2": [43, 48, 58, 58, 65, 72, 75, 80, 97, 109, 110, 114, 126, 140, 147, 161, 167, 180, 236, 238, 248, 268, 282, 283, 286, 296, 297, 310, 311, 316, 319, 325, 328, 331, 332, 335]}, "(0, 0, ζ)": {"ζ = 0": [0, 0, 0, 63, 63, 71, 71, 104, 110, 119, 119, 130, 135, 135, 140, 175, 198, 198, 218, 218, 256, 256, 264, 264, 276, 296, 299, 310, 320, 320, 323, 325, 325, 333, 333, 339], "ζ = 1/4*": [20, 20, 53, 59, 59, 69, 69, 92, 114, 114, 114, 126, 138, 138, 141, 178, 198, 198, 219, 219, 257, 257, 264, 264, 279, 290, 299, 308, 317, 317, 327, 327, 328, 331, 335, 335], "ζ = 1/2": [28, 28, 55, 55, 67, 67, 81, 86, 107, 109, 109, 122, 141, 143, 143, 180, 198, 198, 218, 218, 259, 259, 262, 262, 284, 285, 299, 308, 319, 319, 322, 322, 323, 332, 340, 340]}}, "density_of_states": {"bin_width_cm-1": 20, "percent_of_modes": [0, 2, 7, 10, 5, 9, 6, 4, 5, 3, 0, 5, 3, 7, 10, 9, 16]}, "mean_frequency_cm-1": 200, "mean_frequency_by_element_cm-1": {"Ag": 77, "Pd": 167, "S": 262}, "debye_temperature_of_the_mean_frequency_K": 383, "widest_gap_cm-1": 19, "branch_groups": [{"branches": 18, "range_cm-1": [0, 199], "kinetic_energy_percent": {"Pd": 49, "Ag": 33, "S": 17}}, {"branches": 9, "range_cm-1": [218, 299], "kinetic_energy_percent": {"S": 87, "Pd": 12}}, {"branches": 9, "range_cm-1": [308, 340], "kinetic_energy_percent": {"S": 78, "Pd": 22}}], "zero_point_energy_meV_per_atom": 37.1, "vibrational_free_energy_meV_per_atom": {"50 K": 36, "100 K": 32, "200 K": 14, "298 K": -14, "600 K": -141, "1000 K": -370}, "vibrational_entropy_J_per_K_mol_atoms": {"50 K": 4.2, "100 K": 11.1, "200 K": 23.1, "298 K": 31.7, "600 K": 48.3, "1000 K": 60.8}, "isochoric_heat_capacity_J_per_K_mol_atoms": {"50 K": 6.8, "100 K": 13.6, "200 K": 20.5, "298 K": 22.7, "600 K": 24.4, "1000 K": 24.7}, "isochoric_specific_heat_at_298_K_J_per_g_K": 0.327, "mean_on_site_force_constant_N_per_m": {"Ag": 43, "Pd": 225, "S": 142}, "rms_displacement_along_one_axis_at_298_K_Å": {"Ag": 0.133, "Pd": 0.095, "S": 0.106}, "rms_displacement_along_one_axis_at_0_K_Å": {"Ag": 0.048, "Pd": 0.037, "S": 0.051}, "rms_displacement_by_axis_at_298_K_Å": {"Ag": {"c": 0.108, "perpendicular to c": 0.144}, "Pd": {"c": 0.111, "perpendicular to c": 0.086}, "S": {"c": 0.118, "perpendicular to c": 0.1}}}, "ground_state": {"method": "r²SCAN", "program": "dft", "energy_above_hull_meV_per_atom": 29, "magnetic_order": "none"}, "notes_on_the_results": {"notes": ["With so small a gap the electrons are smeared by 0.15 eV, as a metal's are, which can put some of them across it.", "The band gap in r²SCAN is too small for Born charges, so the LO–TO splitting is left out near Γ, and the top of each band of modes may be too low. So may the highest frequency, and any gap between the bands may be too wide or not be real.", "The zone's boundary is listed only where a wave doubles the cell. The softest mode there has 56% of its kinetic energy on Pd, 26% on S and 19% on Ag, and moves the atoms mostly perpendicular to c."]}, "run_times": {"this_property": ["r²SCAN single point (12 atoms, 288 k-points): 28 s on 4 vCPUs (AMD EPYC).", "r²SCAN single point, 47 runs: from 8 s (12 atoms, 768 k-points) to 2.5 min (24 atoms, 384 k-points) on 16 vCPUs, summing to 36 min.", "phonopy, phonon spectrum and thermal properties from given force constants (12 atoms): 2 s on 4 vCPUs (AMD EPYC).", "phonopy, phonon density of states from given force constants (12 atoms): 2 s on 4 vCPUs (AMD EPYC).", "phonopy, phonon dispersion from given force constants (12 atoms): 2 s on 4 vCPUs (AMD EPYC).", "Together these used 9.6 vCPU-hours."]}}